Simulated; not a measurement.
{"formula": "YMg2Ag", "space_group": "Cmcm", "property": "orbital make-up of the electronic states", "method": {"name": "r²SCAN, with Löwdin's projections of the states", "program": "our DFT code", "known_error": "In our tests on 61 crystals, our DFT code and VASP agreed within 0.05 eV on a centre and 1 point on a share nine times in ten, but another choice of orbitals often changes a share by 10 to 60% of itself, and typically moves a centre by 0.1 eV, or by 0.3 for an early metal's d and 0.7 for a metal's p."}, "notes": ["Our DFT code projects the states on free atoms' orbitals, made orthogonal by Löwdin's method, and our own script averages over energy, so counts and shares are approximate.", "A shell's centre is the mean energy of the middle 80% of its filled states, over all its element's atoms, and its marks are the means around their 10% and 90% points. Its count includes its share of the bonds, so a formally empty shell has one too.", "Energies are from the Fermi level, and states are counted down to −12 eV, or −17 for Y 4d. A shell may have gaps between its marks, so its centre is a mean and needn't be a level. Weight in a distant band can pull a mark far out, and the centre too.", "Densities of states are of both spins, and are converged to about 5%, except beside narrow peaks and in dips. Those at the Fermi level are averaged over about 0.1 eV, so beside a steep edge they take in its tail.", "The d shell of Y is wide enough to take in part of the neighbours' states, so its weight in the filled states and at the Fermi level can be too high."], "caution": "Some of these results are doubtful; see the notes after them.", "structure": {"cell": {"a": 4.42, "b": 10.45, "c": 8.073}, "sites": [["Y", "4c", 0, 0.0589, 0.25], ["Mg", "8f", 0, 0.3552, 0.0542], ["Ag", "4c", 0, 0.7695, 0.25]], "relaxed_in": "r²SCAN", "starting_structure": "a calculated one from the Alexandria database"}, "values": {"filled_shells": {"Y 4d": {"electrons_per_atom": 2.5, "centre_eV": -1.49, "lower_mark_eV": -4.5, "upper_mark_eV": -0.2}, "Ag 4d": {"electrons_per_atom": 9.8, "centre_eV": -5.54, "lower_mark_eV": -5.8, "upper_mark_eV": -5.3}}, "states_at_the_fermi_level_per_eV_per_atom": 0.59, "mean_states_per_eV_per_atom_in_ranges_from_the_fermi_level": {"−1.5 to 0 eV": 0.51, "−0.3 to 0 eV": 0.54, "0 to 0.3 eV": 0.7, "0 to 1.5 eV": 0.73}, "shares_at_the_fermi_level_percent": {"Y 4d": 55, "Ag 4d": 1, "the rest": 44}, "states_at_the_fermi_level_per_eV_per_atom_of_its_element": {"Y 4d": 1.29, "Ag 4d": 0.03}}, "ground_state": {"method": "r²SCAN", "program": "our DFT code", "energy_above_hull_meV_per_atom": 6, "magnetic_order": "none"}, "notes_on_the_results": {"notes": ["Within 1.5 eV of the Fermi level the density of states, per eV and atom and averaged over about 0.1 eV, is highest (1.32) at +1.05 eV. Within 1.5 eV of the Fermi level it is lowest (0.40) at +0.65 eV.", "The rest of the states lies in shells that aren't named, such as most elements' outer s, or in no orbital, as between the atoms. At the Fermi level it is so large that the named shells are a poor description. Most metals' empty p shells aren't projected on, so their neighbours' counts and shares take in part of that weight."]}, "run_times": {"this_property": ["Our DFT code, r²SCAN single point with density of states (8 atoms, 405 k-points, 2,048-point k-mesh for the density of states): 20 s on 16 vCPUs (AMD EPYC)."]}}